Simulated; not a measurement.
{"formula": "SrSb2S4", "space_group": "P2_1/c", "property": "electric field gradients and quadrupole couplings", "method": {"name": "r²SCAN+rVV10", "program": "dft", "known_error": "In our tests on 74 crystals, 83 quadrupole couplings of various elements lay typically 10% from the measured ones, and within 25% four times in five, though small ones can be far off."}, "notes": ["The gradients are for atoms at rest. Vzz is the tensor's principal value of largest size. A coupling is the size of eQVzz/h, for the isotope's tabulated quadrupole moment Q (Stone, IAEA, INDC(NDS)-0833, 2021). A site's number counts its element's sites in the structure's order.", "Spin–orbit coupling is left out, which can move the gradients at and beside Sb. In our tests it moved some heavy elements' by next to nothing, and Bi's in Bi₂Se₃ by over half.", "The remaining notes are on the crystal's structure and ground state.", "The gap in r²SCAN+rVV10 is typically 20 to 30% too narrow, by our tests."], "caution": "Some of these results are doubtful; see the notes after them.", "structure": {"cell": {"a": 8.779, "b": 8.041, "c": 20.27, "beta": 100.05}, "sites": [["Sr", "4e", 0.0096, 0.0387, 0.2944], ["Sr", "4e", 0.4872, 0.5456, 0.1964], ["Sb", "4e", 0.0743, 0.7054, 0.967], ["Sb", "4e", 0.1988, 0.5294, 0.6245], ["Sb", "4e", 0.3559, 0.1496, 0.5023], ["Sb", "4e", 0.349, -0.0019, 0.8843], ["S", "4e", 0.0022, 0.1617, 0.1556], ["S", "4e", 0.1298, 0.5019, 0.0762], ["S", "4e", 0.1581, 0.1438, 0.9719], ["S", "4e", 0.2434, 0.6842, 0.7309], ["S", "4e", 0.2715, 0.5438, 0.9069], ["S", "4e", 0.2675, 0.157, 0.7823], ["S", "4e", 0.4226, 0.16, 0.1567], ["S", "4e", 0.4585, 0.713, 0.5661]], "relaxed_in": "r²SCAN+rVV10", "starting_structure": "a guess, made by putting other elements into another crystal's structure, and relaxing or resizing it with learned potentials"}, "values": {"sites": {"Sr1": {"Vzz_1e21_V_per_m2": -3.54, "asymmetry": 0.73, "isotope": "87Sr", "quadrupole_coupling_size_MHz": 26.1, "highest_NQR_line_MHz": 4.16}, "Sr2": {"Vzz_1e21_V_per_m2": 1.72, "asymmetry": 0.93, "isotope": "87Sr", "quadrupole_coupling_size_MHz": 12.7, "highest_NQR_line_MHz": 1.96}, "Sb1": {"Vzz_1e21_V_per_m2": -15.0, "asymmetry": 0.12, "Vzz_axis": "at 16° to its shortest bond (to S)", "isotope": "121Sb", "quadrupole_coupling_size_MHz": 197, "highest_NQR_line_MHz": 59.0}, "Sb2": {"Vzz_1e21_V_per_m2": -21.8, "asymmetry": 0.36, "Vzz_axis": "at 56° to its shortest bond (to S)", "isotope": "121Sb", "quadrupole_coupling_size_MHz": 286, "highest_NQR_line_MHz": 83.7}, "Sb3": {"Vzz_1e21_V_per_m2": -25.4, "asymmetry": 0.31, "Vzz_axis": "at 35° to its shortest bond (to S)", "isotope": "121Sb", "quadrupole_coupling_size_MHz": 334, "highest_NQR_line_MHz": 98.4}, "Sb4": {"Vzz_1e21_V_per_m2": -26.2, "asymmetry": 0.34, "Vzz_axis": "at 29° to its shortest bond (to S)", "isotope": "121Sb", "quadrupole_coupling_size_MHz": 344, "highest_NQR_line_MHz": 101}, "S1": {"Vzz_1e21_V_per_m2": -10.0, "asymmetry": 0.9, "isotope": "33S", "quadrupole_coupling_size_MHz": 16.8, "highest_NQR_line_MHz": 9.48}, "S2": {"Vzz_1e21_V_per_m2": 9.13, "asymmetry": 0.64, "isotope": "33S", "quadrupole_coupling_size_MHz": 15.3, "highest_NQR_line_MHz": 8.16}, "S3": {"Vzz_1e21_V_per_m2": -10.8, "asymmetry": 0.85, "isotope": "33S", "quadrupole_coupling_size_MHz": 18.2, "highest_NQR_line_MHz": 10.1}, "S4": {"Vzz_1e21_V_per_m2": 11.3, "asymmetry": 0.05, "isotope": "33S", "quadrupole_coupling_size_MHz": 19.0, "highest_NQR_line_MHz": 9.51}, "S5": {"Vzz_1e21_V_per_m2": -11.6, "asymmetry": 0.33, "isotope": "33S", "quadrupole_coupling_size_MHz": 19.4, "highest_NQR_line_MHz": 9.89}, "S6": {"Vzz_1e21_V_per_m2": 13.0, "asymmetry": 0.21, "isotope": "33S", "quadrupole_coupling_size_MHz": 21.8, "highest_NQR_line_MHz": 11.0}, "S7": {"Vzz_1e21_V_per_m2": -10.3, "asymmetry": 0.92, "isotope": "33S", "quadrupole_coupling_size_MHz": 17.3, "highest_NQR_line_MHz": 9.77}, "S8": {"Vzz_1e21_V_per_m2": -12.1, "asymmetry": 0.22, "isotope": "33S", "quadrupole_coupling_size_MHz": 20.4, "highest_NQR_line_MHz": 10.3}}}, "ground_state": {"method": "r²SCAN+rVV10", "program": "dft", "energy_above_hull_meV_per_atom": 0, "magnetic_order": "none"}, "notes_on_the_results": {"notes": ["By Löwdin's projections, Sb2's p orbital along the axis of Vzz holds 0.96 electrons, and the two across it 0.73 each on average; Sb3's p orbital along the axis of Vzz holds 0.95 electrons, and the two across it 0.75 each on average; Sb4's p orbital along the axis of Vzz holds 0.93 electrons, and the two across it 0.73 each on average. These counts move charge from anions to cations, so they compare only between sites with like neighbours, and to about 0.03 electron. In our tests such counts followed large changes of a gradient, but not always those of about 10%.", "Where the asymmetry is near 1, Vzz's sign and axis say little."]}, "run_times": {"this_property": ["r²SCAN+rVV10 single point with electric field gradients (56 atoms, 32 k-points): 68 s on 16 vCPUs (Intel Xeon).", "r²SCAN+rVV10 single point (56 atoms, 32 k-points): 72 s on 16 vCPUs (AMD EPYC).", "Together these used 37 vCPU-minutes."]}}